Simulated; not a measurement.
{"series": "Exchange of hydroxide, oxide or water for C₉H₇NO, to give W(VI) with 1 × 8-hydroxyquinolinate, at a net charge of q", "what_changes": "the net charge q, by protons", "about": "These values are gathered from the members' own records, and the series may have further members that aren't given here. A pair of members is compared in the methods that have both. The methods disagree on it if two put it in opposite orders, each by more than any stated margin, and it's otherwise too close to tell if one is within that margin. Signs are counted likewise. A percentage is null where the mean size is within the margin. Agreement between methods doesn't show that they're right.", "quantities": [{"quantity": "log₁₀ K of exchange, with 12 outer waters", "methods_and_checks": ["Single points in def2-TZVPD and SMD water, with any CCSD(T) in a local approximation (DLPNO) and near its basis limit, on B3LYP-D4's structures and vibrations of the lowest forms that a learned potential proposed, at 25 °C. Any CCSD(T) has ωB97M-V's outer waters. All methods share their arrangements, which scatter by about 6 kJ/mol a solute, so small differences between members may be chance. We found too few measured constants of this sort to check it. As a rough guide, this is the check of our binding constants. Against 553 binding constants that were measured, or follow from measured constants, ωB97M-V's values with 12 outer waters were 2.5 powers of ten off on average (50% of their mean size), with a mean error of +1.8."], "members": [{"member": "q = 0", "note": "[WO₂(OH)₂(H₂O)₂] + C₉H₇NO ⇌ [WO₂(C₉H₆NO)(OH)(H₂O)] + 2 H₂O.", "ωB97M-V": 8.5, "PBE0-D3(BJ)": 9.7, "r²SCAN-D4": 8.3}, {"member": "q = −1", "note": "[WO₃(OH)]⁻ + C₉H₇NO ⇌ [WO₂(C₉H₆NO)(OH)₂]⁻.", "ωB97M-V": 9.1, "PBE0-D3(BJ)": 6.1, "r²SCAN-D4": 8.4}, {"member": "q = −2", "note": "[WO₄]²⁻ + C₉H₇NO ⇌ [WO₃(C₉H₆NO)(OH)]²⁻.", "ωB97M-V": 5.1, "PBE0-D3(BJ)": 2.5, "r²SCAN-D4": 4.8}], "agreement": {"margin": 0.5, "all methods": {"on_each_member's_sign": {"agree": 3, "disagree": 0}, "on_each_pair's_order": {"agree": 2, "disagree": 1}}, "PBE0-D3(BJ) against ωB97M-V": {"on_each_member's_sign": {"agree": 3, "disagree": 0}, "on_each_pair's_order": {"agree": 2, "disagree": 1}, "mean_difference": -1.47, "mean_absolute_difference_as_percent_of_the_mean_size": 30.0, "mean_absolute_difference_in_changes_between_members_as_percent_of_their_mean_size": 105.0}, "r²SCAN-D4 against ωB97M-V": {"on_each_member's_sign": {"agree": 3, "disagree": 0}, "on_each_pair's_order": {"agree": 2, "disagree": 0, "too_close_to_tell": 1}, "mean_difference": -0.4, "mean_absolute_difference_as_percent_of_the_mean_size": 5.3, "mean_absolute_difference_in_changes_between_members_as_percent_of_their_mean_size": 12.5}}}, {"quantity": "log₁₀ K of exchange, with no outer waters", "methods_and_checks": ["Single points in def2-TZVPD and SMD water, with any CCSD(T) in a local approximation (DLPNO) and near its basis limit, on B3LYP-D4's structures and vibrations of the lowest forms that a learned potential proposed, at 25 °C. Each species' form was chosen by ωB97M-V, allowing for outer waters, and so needn't be its lowest without them, or in another method. We found too few measured constants of this sort to check it. As a rough guide, this is the check of our binding constants. Against 553 binding constants that were measured, or follow from measured constants, ωB97M-V's values with no outer waters were 9.3 powers of ten off on average (185% of their mean size), with a mean error of +9.3."], "members": [{"member": "q = 0", "note": "[WO₂(OH)₂(H₂O)₂] + C₉H₇NO ⇌ [WO₂(C₉H₆NO)(OH)(H₂O)] + 2 H₂O.", "ωB97M-V": 7.2, "PBE0-D3(BJ)": 8.1, "r²SCAN-D4": 7.1, "LC-ωPBE-D3(BJ)": 8.8}, {"member": "q = −1", "note": "[WO₃(OH)]⁻ + C₉H₇NO ⇌ [WO₂(C₉H₆NO)(OH)₂]⁻.", "ωB97M-V": 3.1, "PBE0-D3(BJ)": 2.2, "r²SCAN-D4": 3.9, "LC-ωPBE-D3(BJ)": 3.9}, {"member": "q = −2", "note": "[WO₄]²⁻ + C₉H₇NO ⇌ [WO₃(C₉H₆NO)(OH)]²⁻.", "ωB97M-V": -2.3, "PBE0-D3(BJ)": -3.3, "r²SCAN-D4": -1.0, "LC-ωPBE-D3(BJ)": -2.0}], "agreement": {"margin": 0.5, "all methods": {"on_each_member's_sign": {"agree": 3, "disagree": 0}, "on_each_pair's_order": {"agree": 3, "disagree": 0}}, "PBE0-D3(BJ) against ωB97M-V": {"on_each_member's_sign": {"agree": 3, "disagree": 0}, "on_each_pair's_order": {"agree": 3, "disagree": 0}, "mean_difference": -0.333, "mean_absolute_difference_as_percent_of_the_mean_size": 22.2, "mean_absolute_difference_in_changes_between_members_as_percent_of_their_mean_size": 20.0}, "r²SCAN-D4 against ωB97M-V": {"on_each_member's_sign": {"agree": 3, "disagree": 0}, "on_each_pair's_order": {"agree": 3, "disagree": 0}, "mean_difference": 0.667, "mean_absolute_difference_as_percent_of_the_mean_size": 17.5, "mean_absolute_difference_in_changes_between_members_as_percent_of_their_mean_size": 14.7}, "LC-ωPBE-D3(BJ) against ωB97M-V": {"on_each_member's_sign": {"agree": 3, "disagree": 0}, "on_each_pair's_order": {"agree": 3, "disagree": 0}, "mean_difference": 0.9, "mean_absolute_difference_as_percent_of_the_mean_size": 21.4, "mean_absolute_difference_in_changes_between_members_as_percent_of_their_mean_size": 13.7}}}, {"quantity": "the product's shortest bond from the centre to that ligand, in Å", "methods_and_checks": ["B3LYP-D4 in C-PCM water, with no outer waters. Each species' form was chosen by ωB97M-V, allowing for outer waters, and so needn't be its lowest without them, or in another method."], "members": [{"member": "q = 0", "note": "In [WO₂(C₉H₆NO)(OH)(H₂O)].", "B3LYP-D4": 2.001}, {"member": "q = −1", "note": "In [WO₂(C₉H₆NO)(OH)₂]⁻.", "B3LYP-D4": 2.111}, {"member": "q = −2", "note": "In [WO₃(C₉H₆NO)(OH)]²⁻.", "B3LYP-D4": 2.182}]}]}